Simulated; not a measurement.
{"formula": "Cs2MoC2O4S5", "space_group": "Pna2_1", "property": "relaxed structure and formation energy", "method": {"name": "r²SCAN", "program": "dft", "known_error": "On compounds other than oxides and halides in our tests, it missed measured formation enthalpies by 0.06 eV per atom and volumes by 1.6% on average. Its competing phases and elements may have used any of our builds. Put on one zero, their energies agreed within 0.13 meV per atom in nine of ten, but about one magnetic run in fifty ended in another state."}, "notes": ["A learned potential took the relaxation's first steps, and DFT finished it. No distortion of lower symmetry was looked for, except any that an order of spins or orbitals brings, so the crystal may be unstable against one.", "The hull is built from a list of measured and predicted phases of these elements, in the same method. Most of those were relaxed by a learned potential and then loosely by DFT, which in a few left the potential's cell as it was.", "In our tests the cohesive energies of 22 transition metals missed by 0.4 eV per atom on average, and a compound carries its elements' errors in proportion.", "A label such as Cs1 counts that element's sites, in the structure's order.", "Our list of phases has no other structure of this formula, so none was compared.", "The gap in r²SCAN is typically 20 to 30% too narrow, by our tests."], "values": {"formation_energy_eV_per_atom": -1.121, "energy_above_hull_meV_per_atom": 110, "cohesive_energy_eV_per_atom": 4.58, "band_gap_eV": 1.58, "gap_is_direct": true, "least_direct_gap_eV": 1.58, "density_g_per_cm3": 3.15, "volume_Å3_per_atom": 22.95, "magnetic_order": "none", "dimensions_of_bonding": 3, "is_polar": true, "nearest_neighbours_Å": {"C–O": 1.23, "Mo–O": 1.69, "C–S": 1.72, "S–S": 2.06, "Cs–O": 3.08}, "neighbours": {"Cs1": "5 O at 3.08 to 3.49 Å and 6 S at 3.49 to 3.96 Å [1 more S at 4.58 Å]", "Cs2": "5 O at 3.15 to 3.50 Å and 5 S at 3.53 to 3.85 Å [1 more S at 4.26 Å]", "Mo": "2 O at 1.69 and 2.24 Å and 5 S at 2.38 to 2.53 Å [distorted MoO₂S₅ pentagonal bipyramid]", "C1": "1 O at 1.23 Å, 1 C at 1.55 Å and 1 S at 1.72 Å", "C2": "2 O at 1.23 and 1.27 Å (126° apart) and 1 C at 1.55 Å", "O1 and O3": "1 C at 1.23 Å and 3 Cs at 3.08 to 3.50 Å", "O2": "1 Mo at 1.69 Å and 2 Cs at 3.15 and 3.38 Å", "O4": "1 C at 1.27 Å, 1 Mo at 2.24 Å (C–O–Mo 122°) and 2 Cs at 3.21 and 3.49 Å", "S1": "1 S at 2.06 Å, 1 Mo at 2.38 Å (S–S–Mo 66°) and 3 Cs (1 at 3.70, 1 at 3.75 and 1 at 3.79 Å)", "S2, S3 and S5": "1 S at 2.06 Å, 1 Mo at 2.38 to 2.44 Å (S–S–Mo 63 to 66°) and 2 Cs at 3.49 to 3.85 Å", "S4": "1 C at 1.72 Å, 1 Mo at 2.53 Å (C–S–Mo 101°) and 2 Cs at 3.85 and 3.96 Å"}, "shortest_distances_of_other_pairs_Å": {"Cs–C": 3.55}, "lowest_mixture_of_other_formulas": [{"formula": "Cs2SO4", "space_group": "Pnma", "share_of_atoms": 0.5, "formation_energy_eV_per_atom": -2.043, "structure_is_from": "the Materials Project"}, {"formula": "MoS2", "space_group": "P6_3/mmc", "share_of_atoms": 0.214, "formation_energy_eV_per_atom": -0.977, "structure_is_from": "the Materials Project"}, {"formula": "C", "share_of_atoms": 0.143}, {"formula": "S", "share_of_atoms": 0.143}], "energy_above_that_mixture_meV_per_atom": 110}, "measured": ["Measured: volume 22.09 Å³/atom (diffraction)."], "structure": {"cell": {"a": 11.925, "b": 11.595, "c": 9.294}, "sites": [["Cs", "4a", 0.0339, 0.208, 0], ["Cs", "4a", 0.1752, 0.4807, 0.3583], ["Mo", "4a", 0.1648, 0.1004, 0.4741], ["C", "4a", 0.1213, 0.5912, 0.745], ["C", "4a", 0.2119, 0.6789, 0.6956], ["O", "4a", 0.038, 0.5758, 0.6698], ["O", "4a", 0.156, 0.9941, 0.5979], ["O", "4a", 0.2096, 0.7091, 0.5683], ["O", "4a", 0.2187, 0.2133, 0.2906], ["S", "4a", 0.0167, 0.9025, 0.8675], ["S", "4a", 0.1002, 0.2637, 0.6062], ["S", "4a", 0.0961, 0.9888, 0.2693], ["S", "4a", 0.1459, 0.5203, 0.9045], ["S", "4a", 0.2287, 0.7396, 0.1146]], "relaxed_in": "r²SCAN", "before_relaxation": {"source": "a calculated one from the Open Quantum Materials Database", "space_group": "Pna2_1", "cell": {"a": 11.845, "b": 11.34, "c": 9.198}, "sites": [["Cs", "4a", 0.0397, 0.2109, 0], ["Cs", "4a", 0.1764, 0.4867, 0.3666], ["Mo", "4a", 0.162, 0.1038, 0.4833], ["C", "4a", 0.1188, 0.5941, 0.7572], ["C", "4a", 0.2087, 0.6831, 0.7032], ["O", "4a", 0.0326, 0.5768, 0.6826], ["O", "4a", 0.1532, 0.9934, 0.6112], ["O", "4a", 0.2045, 0.7134, 0.5728], ["O", "4a", 0.2189, 0.2202, 0.2971], ["S", "4a", 0.0188, 0.9018, 0.8711], ["S", "4a", 0.0915, 0.2709, 0.6133], ["S", "4a", 0.0975, 0.9882, 0.2745], ["S", "4a", 0.1458, 0.5236, 0.9188], ["S", "4a", 0.2359, 0.7492, 0.1284]]}}, "notes_on_the_results": {"notes": ["The formation energy is relative to bcc Cs, bcc Mo, graphite, O₂ molecules and orthorhombic S₈.", "The relaxed crystal is itself among the listed phases, and the Materials Project or the COD lists a sample in its space group.", "No moments survive from a start with parallel spins.", "The band gap is direct, at Γ. The valence bands are as high at a point near k = (0.5, 0.5, 0.17), to within 0.01 eV. Here k is in the reciprocal axes of the conventional cell."]}, "run_times": {"relaxation_and_ground_state": ["The learned potential PET-MAD, first guess at the structure, which DFT may not use (56 atoms): 14 s on 4 vCPUs (Intel Xeon).", "r²SCAN single point, 2 runs (56 atoms): 28 s (36 k-points) and 30 s (12 k-points, spin-polarised) on 16 vCPUs.", "r²SCAN relaxation (56 atoms, 12 k-points, 10 steps): 67 s on 16 vCPUs (Intel Xeon).", "r²SCAN single point with band energies, 2 runs (56 atoms, 8 k-points): 48 s (bands at 25 k-points) and 62 s (bands at 47 k-points) on 16 vCPUs (AMD EPYC).", "Together these used 64 vCPU-minutes."]}}